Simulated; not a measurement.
{"formula": "BaMn(SeO4)2", "space_group": "R-3", "property": "magnetic ordering temperature, exchange couplings and magnons", "method": {"name": "r²SCAN+U (U = 1.7 eV on Mn) fit to collinear orders' energies, with a classical Monte Carlo", "program": "The DFT code and UppASD 6.0.2", "known_error": "On oxides and fluorides with a U it was mostly too low, and came within a quarter of the measured ordering temperature for 7 of 9 in our first test but only 1 of 11 in a second, where it gave 0.1 to 2 times the measured one, and it was far too high for a ferromagnetic iodide."}, "notes": ["These values belong to the calculated collinear order, which may well not be the real one, and another order would have others.", "The couplings are from the energies of collinear orders, with the relaxed crystal held. 6 runs were made, in cells of up to 24 atoms. The k-meshes have 36 to 49 points.", "The Curie–Weiss temperature is much rougher than an ordering temperature, and can have the wrong sign where couplings compete.", "A coupling's neighbours are the number of such pairs that an atom of its first site has, on average.", "With the same couplings, quantum spins S would have mean-field and Curie–Weiss temperatures (S + 1)/S times as large as these classical ones.", "With a U the couplings and magnons may still be too strong. Classical spins order too low, which can hide that in the temperature.", "The remaining notes are on the crystal's structure and ground state.", "In our tests on oxides of divalent Mn or Ni, the gap in r²SCAN with a U was mostly too narrow, by up to 1.8 eV.", "r²SCAN+U can choose the wrong magnetic order, or give one to a crystal that really has none."], "caution": "Some of these results are doubtful; see the notes after them.", "structure": {"cell": {"a": 5.106, "c": 22.674}, "sites": [["Ba", "3a", 0, 0, 0], ["Mn", "3b", 0, 0, 0.5], ["Se", "6c", 0, 0, 0.2447], ["O", "6c", 0, 0, 0.3176], ["O", "18f", 0.0025, 0.3107, 0.2239]], "relaxed_in": "r²SCAN+U (U = 1.7 eV on Mn)", "starting_structure": "a calculated one from the Alexandria database"}, "values": {"curie_temperature_K": 0.99, "mean_field_temperature_K": 2.1, "curie_weiss_temperature_K": 2.1, "model_keeps_the_order": true, "magnon_bandwidth_meV": 0.32, "mean_spins_with_what_they_induce_μB": {"Mn": 5.0}, "chief_couplings": [{"pair": "Mn–Mn", "distance_Å": 5.11, "neighbours": 6, "J_meV": 0.09}]}, "ground_state": {"method": "r²SCAN+U", "program": "dft", "energy_above_hull_meV_per_atom": 52, "magnetic_order": "ferromagnetic", "kind_of_order_is_decided_in_this_method": false}, "notes_on_the_results": {"notes": ["They are fitted to E = −Σ J e·e over pairs of unit vectors, so a positive J favours parallel spins. There are 2 couplings, out to 8.1 Å, which take in those of longer bonds. Of the couplings, 1 is too small to tell from none, and taken as none. The fit misses the energies by 0.01 meV per spin, where those energies span 0.37 meV per spin.", "All of one atom's couplings add up to: Mn +0.54 meV.", "In the model this order is stable against every small turn, so no spiral, canting or other order lies lower.", "In one direction its order has next to no stiffness, since its layers or chains are hardly coupled or since couplings cancel, and a lone layer or chain of such spins never quite orders. So the Monte Carlo's figure is only an estimate: the temperature at which the order spreads across the finite sample that was simulated, or across one of its layers. Whether and where the real crystal orders would depend on its anisotropy and on quantum fluctuations, which are left out.", "The magnons are from linear spin-wave theory without anisotropy, and some spins twist almost freely, at least in one direction, so no stiffness is given for the long waves.", "The remaining notes are on the crystal's structure and ground state.", "The magnetic order is undecided, since the lowest states are too close to rank with confidence.", "The gap depends on the order: in r²SCAN+U and on the same k-points, another state, with opposed spins and no net moment, has a gap that is 0.12 eV wider."]}, "run_times": {"this_property": ["r²SCAN+U single point, 6 runs (24 atoms, spin-polarised): from 6 s (49 k-points) to 13 s (36 k-points) on 16 vCPUs (AMD EPYC), summing to 63 s.", "UppASD, classical Heisenberg Monte Carlo temperature scan with the model's ground state and spin waves (1 spin and 3 couplings per cell, supercells of some thousands of spins): 23 s on 16 vCPUs (AMD EPYC).", "Together these used 23 vCPU-minutes."]}}